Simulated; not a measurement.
{"formula": "BaAgAuSiTe4", "space_group": "C2", "property": "second-order optical susceptibility", "method": {"name": "r²SCAN perturbation theory to third order, for the electrons at low frequency with the ions held, on the structure from r²SCAN+rVV10", "program": "The DFT code, with our own scripts for the figures over directions", "known_error": "The error of these figures isn't known, since our tests against measurement counted no such run."}, "notes": ["The response has local fields but no excitons, and keeps r²SCAN's own gap, which is about 0.4 eV on its k-mesh, though a mesh can miss the band edges.", "The values leave out spin–orbit coupling.", "The remaining notes are on the crystal's structure and ground state.", "r²SCAN+rVV10 puts Cu's and Ag's filled d levels too high, so such a compound's gap is typically 0.6 to 1.1 eV too narrow, and can close."], "caution": "Some of these results are doubtful; see the notes after them.", "values": {"powder_d_pm_per_V": null, "largest_d_with_pump_and_harmonic_polarised_alike_pm_per_V": null}, "structure": {"cell": {"a": 10.66, "b": 8.776, "c": 7.334, "beta": 131.82}, "sites": [["Ag", "2a", 0, 0, 0], ["Ba", "2b", 0, 0.6621, 0.5], ["Au", "2a", 0, 0.3273, 0], ["Si", "2b", 0, 0.1592, 0.5], ["Te", "4c", 0.1858, 0.3233, 0.8836], ["Te", "4c", 0.1899, -0.0048, 0.494]], "relaxed_in": "r²SCAN+rVV10", "starting_structure": "a calculated one from the Open Quantum Materials Database"}, "ground_state": {"method": "r²SCAN+rVV10", "program": "dft", "energy_above_hull_meV_per_atom": 33, "magnetic_order": "none"}, "notes_on_the_results": {"notes": ["This run failed a check, so its figures are only in these notes, as calculated, and aren't given as values. In r²SCAN+rVV10 the gap is only 0.25 eV, under our limit of 0.3 eV, below which a response of third order may be far off. In r²SCAN+rVV10 the least direct gap is only 0.32 eV, under our limit of 0.7 eV, below which a response of third order depends strongly on the gap, and may not be converged.", "d = χ⁽²⁾/2 in pm/V, with x along a, y along b and z normal to both: d₂₂ = +2395, d₂₃ = +1187, d₁₆ = +570, d₁₄ = −429, and symmetry gives the rest.", "Kurtz and Perry's root mean square over orientations, as for a powder, is 1581 pm/V. With the pump and its harmonic polarised alike, d reaches 2470 pm/V, at θ = 65° from z and φ = 104° from x.", "The electrons' refractive index at low frequency is 3.012 for light polarised along b; 3.175 at θ = 58° from z and φ = 0° from x; 3.358 at θ = 32° from z and φ = 180° from x (x lies along a, and z is normal to a and b). Miller's ratio, the powder's d over the cube of the mean susceptibility of 9.14, is 2.069 pm/V. The run bounds its own numerical error at 2.40 pm/V in an entry of d."]}, "run_times": {"this_property": ["r²SCAN DFPT Raman tensors and χ⁽²⁾ with their ground state (8 atoms, 48 k-points, 6×6×6 k-mesh for the density and further k-points of its own for the field's response): 27 min on 16 vCPUs (Intel Xeon)."]}}